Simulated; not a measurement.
{"material": "amorphous SiO₂/largely crystalline HfO₂ with an oxide layer of Eu, at 3.6×10¹⁴ cations/cm²", "family": "thinner and thicker dipole layers between amorphous silica and largely crystalline hafnia", "design": {"dopant": "Eu", "codopant": null, "share": 50, "cations": 4}, "added_cations_1e14_per_cm2": {"Eu": 3.63}, "method": "Learned potentials made this structure. NEP89 quenched the two films, and PET-MAD relaxed them, and then, with every mass set to 25 u, melted the middle of the stack at 5000 K, held it at 3200 K for 4.5 ps, cooled it to 1400 K in 9 ps and then to 100 K, and relaxed it. r²SCAN in VASP at 420 eV (PAW, Γ point, dipole correction) then relaxed it for up to 12 steps, towards 0.12 eV/Å. Atoms tagged 0 stayed where the potentials put them, and those tagged 2 moved as one body. A threshold shift is the vacuum step of a blank, which is the same stack with a layer of HfO₂, less this stack's. The learned potential is poor for open 4f shells, so it melted Y in place of Eu, and only the DFT relaxation tells the two apart. There Eu is trivalent, with its 4f electrons held in the core, so their levels are left out of the gap. Our DFT code has no PAW file of Eu, Gd or Yb with 4f in the core, so VASP calculated these cells. The undoped ones are our DFT code's. The blank's layer has as many cations as this one. What HSE06 adds to the blank is taken from a blank with eight. No cell was tested for whether bonds still join the silica to the hafnia.", "check_against_measurements": "At this dose the method failed its check. With La, Al and Y, mean shifts from the blank were 0.165 V off, where predicting no shift gives 0.166, though the three came out in the measured order. From the stack with no layer, which wasn't the check's zero, they were 0.05 V off. The measured values were interpolated or scaled from other doses, and the other elements and quantities are unchecked at this one. No measured shift was compared for Eu.", "limits": "There is no silicon channel, gate metal or fixed charge, and the layer was put at the interface by hand. The potentials have no explicit long-range electrostatics. PET-MAD's energies favour large dipoles more than r²SCAN's do, so it probably exaggerates differences between layers. The slab's free faces can set its gap. The melt's height is fixed by an assumed volume for each oxide, which the added thickness mostly repeats.", "note": "This is one small glass. Its step scatters from glass to glass by 0.6 to 1.2 V, depending on the layer, so only the mean of many is a prediction. A state's shares are of its weight inside VASP's PAW spheres, and another division would give other shares.", "zero_of_the_shifts": "The blank only adds HfO₂ to HfO₂, which should shift nothing, yet its vacuum step lies 0.21 ± 0.05 V from that of the stack with no layer, for an unknown cause. So the zero of these shifts is unsure by about that much, and those from the blank were mostly more negative than the measured ones.", "threshold_shift_of_all_cells_V": {"mean": -0.26, "standard_error": 0.078, "cells": 127, "mean_from_the_stack_with_no_layer": -0.049}, "r2SCAN": {"vacuum_step_hafnia_less_silica_eV": -1.024, "slab_gap_eV": 3.381, "highest_filled_state_shares": {"O": 0.89, "Si": 0.0, "Hf": 0.06, "Eu": 0.05}, "lowest_empty_state_shares": {"O": 0.21, "Si": 0.0, "Hf": 0.78, "Eu": 0.01}, "threshold_shift_V": -0.404, "largest_force_left_eV_per_angstrom": 0.102, "dopants": {"Eu": {"effective_coordination_number": 4.89, "oxygen_bond_angstrom": 2.272, "share_of_its_oxygens_on_Si": 0.29, "share_of_its_oxygens_on_Hf": 0.71}}, "Si_O_Si_bridges": 45, "oxygens_on_one_Si": 6, "O_O_bonds": 0}, "structure_from_the_learned_potentials": {"cell_angstrom": [10.5, 10.5, 28.0], "elements": "O O O O O Si Si O O O O O O O Si O O Si O O O Si Si Si Si O O Si O O O Si O Si O O O O O O O Si O O O Si O Si O O Si Si O O Si O Si O O Si Si O O O Si O Si O O Si O Si O O O O Hf Hf O Hf Hf O O O O O O O O Hf O O Hf Hf O Hf O Hf Hf O O O Hf O Hf Hf O Hf O Hf O O O O Hf O Hf Hf O Hf O Hf O Hf O O O O O O O O O O O O O O O Hf Hf Hf O O O O O Eu Eu Eu O O O Eu", "tags": "0001000011000001111000010111010011111001001001101011111011010011100111102112122122111112222121222111112112221121221212221112111222121122212121121111111111", "positions_angstrom": [[8.595, 2.858, 5.232], [7.49, 2.323, 7.542], [4.572, 2.184, 7.827], [4.306, 6.545, 11.952], [8.938, 7.068, 8.484], [7.246, 3.088, 6.133], [4.482, 1.883, 6.238], [7.182, 4.684, 6.416], [7.824, 3.061, 11.525], [5.342, 10.396, 9.068], [0.291, 10.341, 7.897], [3.583, 8.041, 5.78], [9.866, 8.601, 6.191], [5.073, 6.066, 6.344], [10.054, 2.414, 5.834], [9.963, 4.619, 11.552], [1.796, 5.753, 11.983], [4.763, 1.446, 9.271], [3.29, 0.835, 9.761], [5.875, 2.416, 5.554], [7.478, 7.368, 6.382], [3.532, 6.531, 6.384], [8.811, 2.454, 8.464], [4.216, 8.192, 11.949], [6.568, 6.095, 6.919], [8.825, 3.831, 9.277], [1.793, 9.868, 14.966], [2.887, 2.858, 13.417], [2.935, 6.519, 7.905], [3.341, 4.904, 10.045], [10.207, 0.818, 5.496], [3.209, 9.513, 6.368], [3.831, 4.056, 12.592], [9.923, 8.712, 11.712], [9.964, 0.756, 16.937], [6.271, 2.154, 13.225], [8.984, 1.157, 9.384], [2.65, 5.409, 5.571], [6.499, 6.269, 8.54], [5.564, 2.254, 10.434], [4.184, 0.282, 5.992], [2.167, 3.931, 6.112], [0.924, 5.694, 9.517], [8.343, 9.506, 8.009], [10.048, 2.59, 7.444], [7.647, 6.856, 9.527], [3.14, 1.287, 13.19], [9.527, 10.202, 8.906], [7.8, 5.722, 10.684], [0.786, 3.398, 5.408], [3.326, 5.294, 11.628], [1.723, 8.715, 13.82], [9.977, 9.499, 10.288], [3.722, 8.658, 10.461], [0.469, 5.831, 11.055], [2.064, 4.099, 7.746], [3.809, 9.814, 9.345], [3.147, 8.692, 13.018], [1.741, 9.798, 5.772], [8.542, 4.285, 10.783], [8.673, 8.107, 7.215], [3.147, 9.31, 7.97], [10.157, 7.172, 11.299], [5.695, 8.771, 12.264], [7.071, 9.233, 11.547], [3.262, 2.797, 5.707], [2.335, 5.307, 8.817], [7.216, 8.259, 10.228], [7.076, 0.362, 11.417], [6.61, 1.924, 11.677], [8.449, 8.935, 12.384], [0.245, 10.005, 6.307], [3.85, 2.727, 22.701], [4.873, 2.659, 19.177], [1.406, 3.343, 13.286], [1.409, 2.726, 22.762], [8.808, 1.099, 18.605], [2.558, 4.476, 22.336], [9.058, 7.975, 20.747], [0.874, 9.773, 17.281], [10.47, 6.225, 21.237], [9.099, 9.731, 22.697], [4.882, 8.123, 17.121], [2.59, 6.087, 18.23], [9.287, 6.439, 14.276], [10.18, 9.712, 19.088], [10.296, 2.452, 19.017], [9.098, 2.73, 22.7], [6.657, 2.728, 22.754], [2.557, 0.975, 22.335], [6.338, 0.978, 20.936], [7.625, 2.674, 18.764], [7.804, 4.477, 22.329], [2.214, 6.382, 16.144], [1.408, 9.724, 22.76], [10.471, 2.727, 21.231], [9.061, 0.984, 20.744], [3.4, 0.733, 15.139], [3.406, 1.09, 18.645], [7.52, 9.759, 18.579], [1.5, 7.261, 14.479], [9.823, 8.194, 16.982], [2.557, 7.974, 22.337], [4.692, 1.168, 17.071], [8.32, 7.319, 15.649], [5.22, 6.228, 21.227], [6.334, 4.478, 20.938], [7.805, 7.977, 22.329], [4.994, 6.31, 19.114], [6.174, 2.62, 17.512], [3.81, 0.978, 20.75], [7.294, 1.009, 16.821], [6.658, 6.228, 22.753], [3.851, 9.73, 22.707], [8.692, 8.283, 18.67], [3.809, 7.982, 20.75], [3.515, 8.187, 18.647], [7.807, 0.978, 22.327], [1.086, 0.977, 20.946], [10.473, 9.725, 21.231], [7.619, 6.861, 17.678], [3.66, 4.481, 18.735], [4.816, 9.818, 19.01], [5.22, 2.727, 21.228], [2.167, 8.208, 17.052], [1.028, 4.795, 16.088], [2.445, 2.963, 18.424], [1.084, 4.478, 20.95], [1.41, 6.225, 22.768], [3.853, 6.228, 22.704], [7.391, 9.054, 15.608], [6.658, 9.728, 22.755], [6.736, 3.239, 15.659], [2.268, 9.86, 18.867], [9.055, 4.484, 20.745], [3.806, 4.482, 20.747], [9.099, 6.227, 22.709], [3.585, 2.932, 14.939], [1.086, 7.972, 20.948], [6.004, 9.872, 16.82], [5.219, 9.728, 21.232], [5.704, 6.325, 17.086], [2.126, 0.949, 16.868], [6.336, 7.979, 20.938], [4.033, 5.931, 15.595], [0.546, 9.137, 12.764], [4.959, 10.126, 15.131], [10.421, 4.615, 14.168], [7.928, 1.679, 14.857], [0.633, 2.728, 17.015], [6.686, 6.086, 15.356], [5.093, 4.388, 17.285], [9.594, 2.92, 15.16], [5.313, 4.367, 14.579]]}, "structure_after_r2SCAN": {"cell_angstrom": [10.5, 10.5, 28.0], "elements": "O O O O O Si Si O O O O O O O Si O O Si O O O Si Si Si Si O O Si O O O Si O Si O O O O O O O Si O O O Si O Si O O Si Si O O Si O Si O O Si Si O O O Si O Si O O Si O Si O O O O Hf Hf O Hf Hf O O O O O O O O Hf O O Hf Hf O Hf O Hf Hf O O O Hf O Hf Hf O Hf O Hf O O O O Hf O Hf Hf O Hf O Hf O Hf O O O O O O O O O O O O O O O Hf Hf Hf O O O O O Eu Eu Eu O O O Eu", "tags": "0001000011000001111000010111010011111001001001101011111011010011100111102112122122111112222121222111112112221121221212221112111222121122212121121111111111", "positions_angstrom": [[8.595, 2.858, 5.232], [7.49, 2.323, 7.542], [4.572, 2.184, 7.827], [4.316, 6.491, 11.957], [8.938, 7.068, 8.484], [7.246, 3.088, 6.133], [4.482, 1.883, 6.238], [7.182, 4.684, 6.416], [7.814, 3.056, 11.51], [5.37, 10.38, 9.017], [0.291, 10.341, 7.897], [3.583, 8.041, 5.78], [9.866, 8.601, 6.191], [5.073, 6.066, 6.344], [10.054, 2.414, 5.834], [9.958, 4.616, 11.494], [1.786, 5.748, 11.948], [4.781, 1.425, 9.252], [3.332, 0.796, 9.784], [5.875, 2.416, 5.554], [7.478, 7.368, 6.382], [3.532, 6.531, 6.384], [8.811, 2.454, 8.464], [4.238, 8.14, 11.933], [6.568, 6.095, 6.919], [8.798, 3.841, 9.257], [1.764, 9.828, 14.896], [2.832, 2.794, 13.348], [2.935, 6.519, 7.905], [3.337, 4.888, 10.029], [10.207, 0.818, 5.496], [3.209, 9.513, 6.368], [3.788, 3.99, 12.532], [9.91, 8.699, 11.69], [9.809, 0.675, 16.826], [6.207, 2.162, 13.185], [8.985, 1.159, 9.384], [2.65, 5.409, 5.571], [6.499, 6.269, 8.54], [5.589, 2.253, 10.387], [4.184, 0.282, 5.992], [2.167, 3.931, 6.112], [0.919, 5.71, 9.484], [8.343, 9.506, 8.009], [10.048, 2.59, 7.444], [7.645, 6.858, 9.526], [3.106, 1.223, 13.136], [9.527, 10.202, 8.906], [7.782, 5.721, 10.686], [0.786, 3.398, 5.408], [3.313, 5.261, 11.614], [1.714, 8.674, 13.759], [9.964, 9.496, 10.279], [3.793, 8.601, 10.425], [0.461, 5.834, 11.019], [2.064, 4.099, 7.746], [3.848, 9.783, 9.337], [3.134, 8.643, 12.959], [1.741, 9.798, 5.772], [8.523, 4.283, 10.764], [8.673, 8.107, 7.215], [3.147, 9.31, 7.97], [10.136, 7.165, 11.259], [5.708, 8.73, 12.263], [7.067, 9.224, 11.543], [3.262, 2.797, 5.707], [2.335, 5.307, 8.817], [7.219, 8.263, 10.217], [7.054, 0.352, 11.416], [6.596, 1.92, 11.656], [8.446, 8.932, 12.374], [0.245, 10.005, 6.307], [3.672, 2.664, 22.61], [4.734, 2.606, 19.097], [1.359, 3.29, 13.184], [1.23, 2.663, 22.67], [8.662, 1.031, 18.528], [2.38, 4.413, 22.245], [8.88, 7.912, 20.656], [0.743, 9.72, 17.234], [10.291, 6.162, 21.146], [8.92, 9.668, 22.606], [4.782, 8.074, 17.078], [2.503, 6.037, 18.143], [9.202, 6.504, 14.194], [10.035, 9.66, 19.005], [10.147, 2.365, 18.94], [8.92, 2.667, 22.609], [6.478, 2.665, 22.663], [2.378, 0.912, 22.244], [6.159, 0.915, 20.845], [7.488, 2.6, 18.728], [7.626, 4.414, 22.237], [2.14, 6.352, 16.081], [1.23, 9.661, 22.669], [10.293, 2.664, 21.14], [8.882, 0.921, 20.652], [3.321, 0.699, 15.1], [3.267, 1.037, 18.571], [7.383, 9.663, 18.512], [1.469, 7.22, 14.4], [9.705, 8.162, 16.893], [2.379, 7.911, 22.246], [4.57, 1.104, 17.006], [8.207, 7.331, 15.57], [5.041, 6.165, 21.136], [6.155, 4.415, 20.846], [7.626, 7.914, 22.238], [4.867, 6.243, 19.038], [6.06, 2.555, 17.461], [3.632, 0.915, 20.658], [7.16, 0.93, 16.838], [6.479, 6.165, 22.662], [3.672, 9.667, 22.616], [8.574, 8.221, 18.59], [3.63, 7.919, 20.659], [3.379, 8.143, 18.573], [7.629, 0.915, 22.236], [0.908, 0.914, 20.854], [10.294, 9.662, 21.139], [7.51, 6.825, 17.592], [3.564, 4.423, 18.649], [4.664, 9.772, 18.939], [5.042, 2.664, 21.137], [2.035, 8.166, 16.996], [0.952, 4.79, 15.998], [2.342, 2.918, 18.354], [0.906, 4.415, 20.859], [1.232, 6.162, 22.677], [3.675, 6.165, 22.613], [7.292, 9.067, 15.543], [6.48, 9.665, 22.664], [6.686, 3.13, 15.637], [2.132, 9.808, 18.806], [8.877, 4.42, 20.654], [3.628, 4.419, 20.656], [8.92, 6.164, 22.618], [3.484, 2.882, 14.889], [0.907, 7.909, 20.857], [5.873, 9.815, 16.76], [5.041, 9.666, 21.14], [5.6, 6.279, 17.025], [2.011, 0.88, 16.816], [6.157, 7.916, 20.847], [3.958, 5.901, 15.572], [0.556, 9.13, 12.704], [4.863, 10.08, 15.066], [10.341, 4.616, 14.068], [7.915, 1.504, 14.836], [0.523, 2.697, 16.926], [6.605, 6.073, 15.294], [5.028, 4.34, 17.221], [9.502, 2.902, 15.085], [5.298, 4.316, 14.5]]}, "run_times": ["melt and quench of 2 cells with the learned potential PET-MAD, 64 runs (154 atoms): 1,886 to 5,614 s each on 4 vCPUs (AMD EPYC, Intel Xeon).", "r²SCAN relaxation in VASP, 127 runs (154 atoms): 874 to 3,984 s each on 16 vCPUs (AMD EPYC, Intel Xeon).", "HSE06 single point in VASP, 4 runs (154 atoms): 1,485 to 1,872 s each on 16 vCPUs (AMD EPYC, Intel Xeon)."]}